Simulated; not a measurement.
{"series": "Core levels after a step on amorphous InGaZnO₄ with 6.9 OH per nm²: first M(NEtMe)₄ binds at O–H and loses NEtMe as HNEtMe; and in this step H₂O replaces the grafted group's NEtMe with OH, releasing HNEtMe", "what_changes": "the central atom M", "about": "These values are gathered from the members' own records, and the series may have further members that aren't given here. A pair of members is compared in the methods that have both. The methods disagree on it if two put it in opposite orders, each by more than any stated margin, and it's otherwise too close to tell if one is within that margin. Signs are counted likewise. A percentage is null where the mean size is within the margin. Agreement between methods doesn't show that they're right.", "quantities": [{"quantity": "N 1s binding energy from the clean face's vacuum level, in eV", "methods_and_checks": ["Plane-wave PAW DFT in VASP 6.6.1, as the difference of total energies with and without a core hole, corrected on a surface for the hole's periodic images. Each functional takes the same structure, which r²SCAN+rVV10 in our DFT code relaxed, mostly from a learned potential's proposal. Each element's binding energies are tied to one measured line, so the functionals' agreement on their size shows little, and it's their changes between members that test them. The runs have a frozen core, and on our test molecules r²SCAN's 2p shifts of Al, Si, P and S were on average 6 to 7% larger than all-electron PySCF's, by up to 0.6 eV, and some metals' were off by as large a share or more. A small shift whose initial- and final-state parts nearly cancel can be off by a larger one. A member with unlike atoms of an element gives the sort that its note names. Unless the quantity names an element, that atom can be of another element from one member to the next, as the one that binds comes first. Outside metals each face has its own zero, its vacuum level, so a change of binding energy between faces includes that of their potentials, and spectra wouldn't show it as it stands. Members can differ in their site and coverage, and their own records have the known errors."], "members": [{"member": "Hf", "note": "1s of N in C6H17HfN2O, bonded to 2 C and Hf, and to Ga of the surface; its sort is unchecked against measurements", "r²SCAN": 402.89, "HSE06": 402.99, "PBEsol": 403.07}, {"member": "Zr", "note": "1s of N in C6H17N2OZr, bonded to 2 C and Zr, and to Ga of the surface; its own record has a doubt; its sort is unchecked against measurements", "r²SCAN": 403.48, "HSE06": 403.64, "PBEsol": 403.59}], "agreement": {"margin": 0.1, "all methods": {"on_each_member's_sign": {"agree": 2, "disagree": 0}, "on_each_pair's_order": {"agree": 1, "disagree": 0}}, "HSE06 against r²SCAN": {"on_each_member's_sign": {"agree": 2, "disagree": 0}, "on_each_pair's_order": {"agree": 1, "disagree": 0}, "mean_difference": 0.13, "mean_absolute_difference_as_percent_of_the_mean_size": 0.0, "mean_absolute_difference_in_changes_between_members_as_percent_of_their_mean_size": 10.2}, "PBEsol against r²SCAN": {"on_each_member's_sign": {"agree": 2, "disagree": 0}, "on_each_pair's_order": {"agree": 1, "disagree": 0}, "mean_difference": 0.145, "mean_absolute_difference_as_percent_of_the_mean_size": 0.0, "mean_absolute_difference_in_changes_between_members_as_percent_of_their_mean_size": 11.9}}}, {"quantity": "O 1s binding energy from the clean face's vacuum level, in eV", "methods_and_checks": ["Plane-wave PAW DFT in VASP 6.6.1, as the difference of total energies with and without a core hole, corrected on a surface for the hole's periodic images. Each functional takes the same structure, which r²SCAN+rVV10 in our DFT code relaxed, mostly from a learned potential's proposal. Each element's binding energies are tied to one measured line, so the functionals' agreement on their size shows little, and it's their changes between members that test them. The runs have a frozen core, and on our test molecules r²SCAN's 2p shifts of Al, Si, P and S were on average 6 to 7% larger than all-electron PySCF's, by up to 0.6 eV, and some metals' were off by as large a share or more. A small shift whose initial- and final-state parts nearly cancel can be off by a larger one. A member with unlike atoms of an element gives the sort that its note names. Unless the quantity names an element, that atom can be of another element from one member to the next, as the one that binds comes first. Outside metals each face has its own zero, its vacuum level, so a change of binding energy between faces includes that of their potentials, and spectra wouldn't show it as it stands. Members can differ in their site and coverage, and their own records have the known errors."], "members": [{"member": "Hf", "note": "1s of O in C6H17HfN2O, bonded to H and Hf; its sort is unchecked against measurements", "r²SCAN": 535.91, "HSE06": 535.87, "PBEsol": 535.96}, {"member": "Zr", "note": "1s of O in C6H17N2OZr, bonded to H and Zr, and to Zn of the surface; its own record has a doubt; its sort is unchecked against measurements", "r²SCAN": 535.83, "HSE06": 535.85, "PBEsol": 535.84}], "agreement": {"margin": 0.1, "all methods": {"on_each_member's_sign": {"agree": 2, "disagree": 0}, "on_each_pair's_order": {"agree": 0, "disagree": 0, "too_close_to_tell": 1}}, "HSE06 against r²SCAN": {"on_each_member's_sign": {"agree": 2, "disagree": 0}, "on_each_pair's_order": {"agree": 0, "disagree": 0, "too_close_to_tell": 1}, "mean_difference": -0.01, "mean_absolute_difference_as_percent_of_the_mean_size": 0.0, "mean_absolute_difference_in_changes_between_members_as_percent_of_their_mean_size": null}, "PBEsol against r²SCAN": {"on_each_member's_sign": {"agree": 2, "disagree": 0}, "on_each_pair's_order": {"agree": 0, "disagree": 0, "too_close_to_tell": 1}, "mean_difference": 0.03, "mean_absolute_difference_as_percent_of_the_mean_size": 0.0, "mean_absolute_difference_in_changes_between_members_as_percent_of_their_mean_size": null}}}, {"quantity": "C 1s binding energy from the clean face's vacuum level, in eV", "methods_and_checks": ["Plane-wave PAW DFT in VASP 6.6.1, as the difference of total energies with and without a core hole, corrected on a surface for the hole's periodic images. Each functional takes the same structure, which r²SCAN+rVV10 in our DFT code relaxed, mostly from a learned potential's proposal. Each element's binding energies are tied to one measured line, so the functionals' agreement on their size shows little, and it's their changes between members that test them. The runs have a frozen core, and on our test molecules r²SCAN's 2p shifts of Al, Si, P and S were on average 6 to 7% larger than all-electron PySCF's, by up to 0.6 eV, and some metals' were off by as large a share or more. A small shift whose initial- and final-state parts nearly cancel can be off by a larger one. A member with unlike atoms of an element gives the sort that its note names. Unless the quantity names an element, that atom can be of another element from one member to the next, as the one that binds comes first. Outside metals each face has its own zero, its vacuum level, so a change of binding energy between faces includes that of their potentials, and spectra wouldn't show it as it stands. Members can differ in their site and coverage, and their own records have the known errors."], "members": [{"member": "Hf", "note": "1s of C in C6H17HfN2O, bonded to 3 H and N; the mean of 1 at 289.79 and 1 at 289.99 in r²SCAN; its sort is unchecked against measurements", "r²SCAN": 289.89, "HSE06": 289.92, "PBEsol": 289.87}, {"member": "Zr", "note": "1s of C in C6H17N2OZr, bonded to 3 H and N; its own record has a doubt; its sort is unchecked against measurements", "r²SCAN": 290.48, "HSE06": 290.56, "PBEsol": 290.36}], "agreement": {"margin": 0.1, "all methods": {"on_each_member's_sign": {"agree": 2, "disagree": 0}, "on_each_pair's_order": {"agree": 1, "disagree": 0}}, "HSE06 against r²SCAN": {"on_each_member's_sign": {"agree": 2, "disagree": 0}, "on_each_pair's_order": {"agree": 1, "disagree": 0}, "mean_difference": 0.055, "mean_absolute_difference_as_percent_of_the_mean_size": 0.0, "mean_absolute_difference_in_changes_between_members_as_percent_of_their_mean_size": 8.5}, "PBEsol against r²SCAN": {"on_each_member's_sign": {"agree": 2, "disagree": 0}, "on_each_pair's_order": {"agree": 1, "disagree": 0}, "mean_difference": -0.07, "mean_absolute_difference_as_percent_of_the_mean_size": 0.0, "mean_absolute_difference_in_changes_between_members_as_percent_of_their_mean_size": 16.9}}}, {"quantity": "shift from the substrate's own line, of a surface atom that the species has changed, in eV", "methods_and_checks": ["Plane-wave PAW DFT in VASP 6.6.1, as the difference of total energies with and without a core hole, corrected on a surface for the hole's periodic images. Each functional takes the same structure, which r²SCAN+rVV10 in our DFT code relaxed, mostly from a learned potential's proposal. Each element's binding energies are tied to one measured line, so the functionals' agreement on their size shows little, and it's their changes between members that test them. The runs have a frozen core, and on our test molecules r²SCAN's 2p shifts of Al, Si, P and S were on average 6 to 7% larger than all-electron PySCF's, by up to 0.6 eV, and some metals' were off by as large a share or more. A small shift whose initial- and final-state parts nearly cancel can be off by a larger one. A member with unlike atoms of an element gives the sort that its note names. Unless the quantity names an element, that atom can be of another element from one member to the next, as the one that binds comes first. Outside metals each face has its own zero, its vacuum level, so a change of binding energy between faces includes that of their potentials, and spectra wouldn't show it as it stands. Members can differ in their site and coverage, and their own records have the known errors."], "members": [{"member": "Hf", "note": "1s of surface O bonded to Ga and In, and to Hf of the species; its sort is unchecked against measurements", "r²SCAN": 0.38, "HSE06": 0.41, "PBEsol": 0.41}, {"member": "Zr", "note": "1s of surface O bonded to Ga, and to Zr of the species; its own record has a doubt; its sort is unchecked against measurements", "r²SCAN": 0.19, "HSE06": 0.21, "PBEsol": 0.19}], "agreement": {"margin": 0.1, "all methods": {"on_each_member's_sign": {"agree": 2, "disagree": 0}, "on_each_pair's_order": {"agree": 1, "disagree": 0}}, "HSE06 against r²SCAN": {"on_each_member's_sign": {"agree": 2, "disagree": 0}, "on_each_pair's_order": {"agree": 1, "disagree": 0}, "mean_difference": 0.025, "mean_absolute_difference_as_percent_of_the_mean_size": 8.8, "mean_absolute_difference_in_changes_between_members_as_percent_of_their_mean_size": 5.3}, "PBEsol against r²SCAN": {"on_each_member's_sign": {"agree": 2, "disagree": 0}, "on_each_pair's_order": {"agree": 1, "disagree": 0}, "mean_difference": 0.015, "mean_absolute_difference_as_percent_of_the_mean_size": 5.3, "mean_absolute_difference_in_changes_between_members_as_percent_of_their_mean_size": 15.8}}}]}